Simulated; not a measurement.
{"formula": "Mg3TeO6", "space_group": "R3", "property": "point defect", "of": {"defect": "Li on Mg's site", "site": ["Mg", "3a", 0, 0, 0.4938]}, "method": {"name": "HSE06 supercell at one k-point, with the atoms held where r²SCAN left them after a search in PBEsol, and corrected for its size", "program": "VASP 6.6.1, with our DFT code for the band gap and the permittivities, and pydefect 0.10.1 for the correction", "known_error": "Only two deep acceptors' levels were checked, which were 0.06 and 0.13 eV deeper than measured; it binds localised holes less deeply than our study in r²SCAN, by up to 2 eV in the widest gaps."}, "notes": ["Charges from +1 to −1 were calculated, in a supercell of 80 atoms whose images lie 10.3 Å apart. There, at one mean-value k-point, away from Γ, VASP relaxed twelve defect structures with PBEsol, and then, with r²SCAN, the best at each charge that the defect held. A relaxation stops, often at its first step in the second functional, once it is predicted to gain under 4 meV more in the first or 8 meV in the second, and that gain is counted. One that runs out of steps may have up to 50 meV left. The size correction (after Kumagai and Oba) uses a static permittivity of 8.3 to 10.4 by axis. Of three sites it is on the one that is lowest at a charge of −1, by 0.11 and 0.12 eV in PBEsol. Its other charges were started only there, and on another site its levels may differ.", "Only the nearest neighbours are listed, so longer bonds may be left out.", "The remaining notes are on the crystal's structure and ground state.", "The gap in r²SCAN is typically 20 to 30% too narrow, by our tests."], "caution": "Some of these results are doubtful; see the notes after them.", "values": {"host_band_gap_eV": 5.04, "stable_charges": [0, -1], "further_charges_may_be_stable": true, "transition_levels": [{"charges": "0/-1", "above_valence_band_eV": 1.12, "below_conduction_band_eV": 3.91}]}, "structure": {"cell": {"a": 5.146, "c": 13.839}, "sites": [["Mg", "3a", 0, 0, 0], ["Mg", "3a", 0, 0, 0.2104], ["Mg", "3a", 0, 0, 0.4938], ["Te", "3a", 0, 0, 0.6991], ["O", "9b", 0.0352, 0.6983, 0.7698], ["O", "9b", 0.0451, 0.372, 0.2761]], "relaxed_in": "r²SCAN", "starting_structure": "a calculated one from the Open Quantum Materials Database"}, "ground_state": {"method": "r²SCAN", "program": "our DFT code", "energy_above_hull_meV_per_atom": 10, "magnetic_order": "none"}, "notes_on_the_results": {"notes": ["VASP then ran HSE06 on two of the defect's structures and on the perfect cell, with the atoms held. Those are the states that were stable in r²SCAN or might become so, and the hybrid hasn't tested any other charge. The valence-band top is the perfect cell's highest level, moved by r²SCAN's step from its k-point to the true top, and the gap of 5.0 eV is HSE06's by our DFT code. These values leave out spin–orbit coupling, which hardly changes the ground state's gap.", "As the Fermi level rises through the gap, the defect's charge goes from 0 to −1. (0/−1) lies 1.12 eV above the valence-band top and 3.91 eV below the conduction-band bottom. No positive state was found to be stable in the gap (but no starting structure put a second hole into the first one's distortion).", "Counting from the valence-band top, the study from r²SCAN's energies, in the same gap, has (0/−1) at 1.81 eV. That study's energy at a charge of 0 isn't plain r²SCAN's, whose self-interaction tends to spread a carrier. The trapped hole's energy is taken from its orbital, as calculated in the same structure without that carrier.", "At a charge of −1, it has 6 O at 2.04 to 2.33 Å, where Mg had 6 O at 2.05 to 2.19 Å. At a charge of 0, with one unpaired electron and 76% of the atoms' spin on one O, it has 5 O at 1.96 to 2.37 Å, where Mg had 6 O at 2.05 to 2.19 Å (of which 1 O is now 2.57 Å away).", "With self-interaction taken out, the study in r²SCAN traps a hole 1.81 eV from the valence-band top, at a charge of 0. Methods can differ by half an eV or more on such a carrier, even on one structure.", "HSE06 often makes so wide a gap too narrow, by a few tenths of an eV or, in the widest, by over 2 eV, so levels may lie further from one edge or both than is given, and one just inside the true gap may be missed.", "The remaining notes are on the crystal's structure and ground state.", "The crystal lies 10 meV per atom above another structure of this formula, one from the Materials Project in space group R-3."]}, "run_times": {"this_property": ["Our DFT code, r²SCAN single point (10 atoms, 98 k-points): 8 s on 4 vCPUs (Intel Xeon).", "Our DFT code, HSE06 single point with band energies (10 atoms, 4×4×4 k-mesh, bands at 2 k-points): 26 s on 16 vCPUs (Intel Xeon).", "Our DFT code, r²SCAN single point with band energies (10 atoms, 6×6×6 k-mesh, bands at 4 k-points): 10 s on 4 vCPUs (Intel Xeon).", "Our DFT code, r²SCAN DFPT Γ-point phonons, permittivity and Born charges with their ground state (10 atoms, 98 k-points, further k-points of its own for the field's response): 26 s on 16 vCPUs (Intel Xeon).", "pydefect, finite-size charge corrections, 18 runs: 2 to 3 s each on 4 vCPUs, summing to 43 s.", "Its runs, timed or not, include those on the perfect crystal, and the semilocal search for the defect's structures."]}}